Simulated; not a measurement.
{"formula": "InAlW2O8", "space_group": "P-3m1", "property": "relaxed structure and formation energy", "method": {"name": "r²SCAN+U (U = 3 eV on W)", "program": "dft", "known_error": "On oxides and halides with a U in our tests, it missed measured formation enthalpies by 0.03 eV per atom and volumes by 1% on average. Its competing phases and elements may have used any of our builds. Put on one zero, their energies agreed within 0.13 meV per atom in nine of ten, but about one magnetic run in fifty ended in another state."}, "notes": ["A learned potential took the relaxation's first steps, and DFT finished it. No distortion of lower symmetry was looked for, except any that an order of spins or orbitals brings, so the crystal may be unstable against one.", "The values with spin–orbit coupling rest on a further run, with no atom moved. All the others leave it out.", "The hull is built from a list of measured and predicted phases of these elements, in the same method. Most of those were relaxed by a learned potential and then loosely by DFT, which in a few left the potential's cell as it was.", "The energies of the metals with a U, and of O₂, F₂ and Cl₂, each have a shift that is fitted to measured formation enthalpies.", "A label such as O1 counts that element's sites, in the structure's order.", "Our list of phases has no other structure of this formula, so none was compared.", "The formation energy isn't corrected for spin–orbit coupling.", "In our tests on oxides, the gap in r²SCAN with a U missed measured ones by 0.5 eV on average, and was about as often too wide as too narrow."], "values": {"formation_energy_eV_per_atom": -2.258, "energy_above_hull_meV_per_atom": 119, "band_gap_eV": 4.22, "gap_is_direct": false, "least_direct_gap_eV": 4.3, "density_g_per_cm3": 5.4, "volume_Å3_per_atom": 16.32, "magnetic_order": "none", "band_gap_with_spin_orbit_eV": 4.15, "least_direct_gap_with_spin_orbit_eV": 4.25, "dimensions_of_bonding": 3, "is_polar": false, "nearest_neighbours_Å": {"W–O": 1.74, "Al–O": 1.89, "In–O": 2.94}, "neighbours": {"In": "12 O (6 at 2.94 and 6 at 3.23 Å)", "Al": "6 O at 1.89 Å [AlO₆ octahedron]", "W": "4 O (1 at 1.74 and 3 at 1.79 Å) [WO₄ tetrahedron]", "O1": "1 W at 1.74 Å and 3 In at 3.23 Å", "O2": "1 W at 1.79 Å, 1 Al at 1.89 Å (W–O–Al 162°) and 1 In at 2.94 Å"}, "shortest_distances_of_other_pairs_Å": {"In–Al": 3.62, "Al–W": 3.63, "In–W": 3.77}, "lowest_mixture_of_other_formulas": [{"formula": "AlWO4", "space_group": "C2/m", "share_of_atoms": 0.5, "formation_energy_eV_per_atom": -2.673, "structure_is_from": "the Materials Project"}, {"formula": "InWO4", "space_group": "Cmmm", "share_of_atoms": 0.5, "formation_energy_eV_per_atom": -2.081, "structure_is_by_analogy": true}], "energy_above_that_mixture_meV_per_atom": 119}, "structure": {"cell": {"a": 5.589, "c": 7.242}, "sites": [["In", "1a", 0, 0, 0], ["Al", "1b", 0, 0, 0.5], ["W", "2d", "1/3", "2/3", 0.2703], ["O", "2d", "1/3", "2/3", 0.0298], ["O", "6i", 0.1578, 0.8422, 0.3471]], "relaxed_in": "r²SCAN+U (U = 3 eV on W)", "before_relaxation": {"source": "a calculated one from the Open Quantum Materials Database", "space_group": "P-3m1", "cell": {"a": 5.581, "c": 7.064}, "sites": [["In", "1a", 0, 0, 0], ["Al", "1b", 0, 0, 0.5], ["W", "2d", "1/3", "2/3", 0.2631], ["O", "2d", "1/3", "2/3", 0.0134], ["O", "6i", 0.1568, 0.8432, 0.3432]]}}, "notes_on_the_results": {"notes": ["Through its 12 O, In shares faces with 2 Al, and edges with 6 In and 6 W. Through its 6 O, Al shares faces with 2 In, and corners with 6 W. Through its 4 O, W shares edges with 3 In, and corners with 3 Al.", "The formation energy is relative to tetragonal In, fcc Al, W's fitted energy and O₂'s fitted energy.", "No moments survive from a start with parallel spins.", "Occupations of the d shells' natural orbitals, out of 1 for each spin, with U = 3 eV on W: W, 0.38 × 2, 0.37, 0.35 × 2 in both spins.", "The band gap is indirect, from H to A. The least direct gap lies at L."]}, "run_times": {"relaxation_and_ground_state": ["The learned potential PET-MAD, first guess at the structure, which DFT may not use (12 atoms): 21 s on 4 vCPUs (AMD EPYC).", "r²SCAN+U single point, 2 runs (12 atoms): 6 s (36 k-points) and 11 s (4×4×4 k-mesh, spin-polarised) on 4 vCPUs (AMD EPYC).", "r²SCAN+U relaxation (12 atoms, 4×4×4 k-mesh, 6 steps): 19 s on 4 vCPUs (AMD EPYC).", "r²SCAN+U relaxation (12 atoms, 240 k-points, 2 steps): 9 s on 16 vCPUs (AMD EPYC).", "r²SCAN+U single point with band energies, 2 runs (12 atoms, 240 k-points): 12 s (bands at 14 k-points) and 16 s (bands at 40 k-points) on 4 vCPUs (AMD EPYC).", "r²SCAN+U+SOC single point with band energies (12 atoms, 36 k-points, bands at 11 k-points): 6 s on 16 vCPUs (AMD EPYC).", "Together these used 9.7 vCPU-minutes."]}}